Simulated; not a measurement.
{"formula": "TaC", "space_group": "Fm-3m", "property": "relaxed structure and ground state", "method": {"name": "optB88-vdW", "program": "VASP 6.6.1", "in_general": "The crystal is relaxed with density functional theory in VASP, a plane-wave PAW code, using optB88-vdW, a nonlocal van der Waals functional, with spin. DFT starts from a learned potential's guess (PET-MAD or PET-OMat) where that lies near the starting structure, and from the starting structure too where the guess goes far. A few collinear magnetic orders are tried wherever a moment survives, and the relaxation keeps the starting symmetry unless such an order lowers it. All this is at 0 K, for perfectly ordered crystals, without zero-point energy, spin–orbit coupling or a Hubbard U. VASP gives the energies, forces and stresses, and our own optimiser moves the atoms and the cell, with the stress corrected for the finite cutoff."}, "values": {"volume_Å3_per_atom": 11.23, "density_g_per_cm3": 14.27, "formation_energy_eV_per_atom": -0.651, "band_gap_eV": 0.0, "magnetic_order": "none"}, "structure": {"cell": {"a": 4.479}, "sites": [["Ta", "4a", 0, 0, 0], ["C", "4b", 0.5, 0.5, 0.5]], "relaxed_in": "optB88-vdW", "starting_structure": "a measured one from the Crystallography Open Database", "before_relaxation": {"space_group": "Fm-3m", "cell": {"a": 4.454}, "sites": [["Ta", "4a", 0, 0, 0], ["C", "4b", 0.5, 0.5, 0.5]]}}, "measured": ["Measured at an unlisted temperature: a = 4.454 Å (Wyckoff, Crystal Structures, volume 1, 1963; COD 9008731). The relaxed volume is 1.7% larger."], "notes_on_the_results": {"notes": ["Relaxed TaC: space group Fm-3m, 2 atoms in the primitive cell, 11.23 Å³ per atom, 14.27 g/cm³", "Neighbours: Ta has 6 C at 2.24 Å and 12 Ta at 3.17 Å [TaC₆ octahedron]. C has 6 Ta at 2.24 Å.", "Formation energy: −0.651 eV per atom, from bcc Ta (space group Im-3m) and graphite (space group P6_3/mmc).", "Magnetism: no moments. No lower state came from starting with parallel spins.", "Band gap (optB88-vdW): none, so it is a metal. The density of states at the Fermi level, averaged over about 0.1 eV, is 0.33 per eV per atom."]}, "run_times": {"this_calculation": ["VASP, optB88-vdW single point, 3 runs (2 atoms, light settings): from 13 s (12×12×12 k-mesh, spin-polarised) to 22 s (12×12×12 k-mesh) on 16 vCPUs, summing to 52 s.", "The learned potential PET-OMat, finite-difference Hessian to precondition DFT's relaxation, 2 runs (2 atoms): 9 to 11 s each on 4 vCPUs (AMD EPYC).", "VASP, optB88-vdW relaxation, 2 runs (2 atoms, 3 steps): 31 s (2,000 k-points) and 33 s (17×17×17 k-mesh) on 16 vCPUs.", "VASP, optB88-vdW single point with band energies (2 atoms, 12×12×12 k-mesh, bands at 177 k-points): 22 s on 16 vCPUs (AMD EPYC).", "Together these used 38 vCPU-minutes."]}}